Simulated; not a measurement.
{"formula": "Cd5TeS4", "space_group": "I-4m2", "property": "point defect", "of": {"defect": "interstitial H"}, "method": {"name": "HSE06 supercell at one k-point, with the atoms held where r²SCAN+rVV10 left them after a search in PBEsol, and corrected for its size", "program": "VASP 6.6.1, with our DFT code for the band gap and the permittivities, and pydefect 0.10.1 for the correction", "known_error": "Hydrogen's levels were 0.09 eV from measured ones on average in eight semiconductors."}, "notes": ["Charges from +1 to −1 were calculated, in a supercell of 50 atoms whose images lie 9.5 Å apart. There, at one mean-value k-point, away from Γ, VASP relaxed 13 defect structures with PBEsol, and then, with r²SCAN+rVV10, the best at each charge that the defect held. A relaxation stops, often at its first step in the second functional, once it is predicted to gain under 4 meV more in the first or 8 meV in the second, and that gain is counted. One that runs out of steps may have up to 50 meV left. The size correction (after Kumagai and Oba) uses a static permittivity of 9.4 to 9.6 by axis.", "Only its likeliest places were calculated, so a lower one may have been missed. Only the nearest neighbours are listed, so longer bonds may be left out.", "A shallow level's depth isn't the hybrid's own, since the model takes its mass and permittivity from the study in r²SCAN.", "The remaining notes are on the crystal's structure and ground state.", "Without spin–orbit coupling, a narrow gap in r²SCAN+rVV10 of a compound of Sb, Te, Hg or Tl can be too wide as well as too narrow.", "With spin–orbit coupling a gap in r²SCAN+rVV10 is usually too narrow, so it needn't be nearer the real one than the gap without."], "caution": "The crystal's structure or ground state is in some doubt; see the notes after the results.", "structure": {"cell": {"a": 4.256, "c": 29.538}, "sites": [["Cd", "2a", 0, 0, 0], ["Cd", "4e", 0, 0, 0.1896], ["Cd", "4e", 0, 0, 0.4056], ["Te", "2c", 0, 0.5, 0.25], ["S", "4f", 0, 0.5, 0.0472], ["S", "4f", 0, 0.5, 0.6418]], "relaxed_in": "r²SCAN+rVV10", "starting_structure": "a calculated one from the Materials Project"}, "values": {"host_band_gap_eV": 1.38, "stable_charges": [1, 0], "transition_levels": [{"charges": "+1/0", "above_valence_band_eV": 1.36, "below_conduction_band_eV": 0.02, "kind": "shallow donor"}]}, "ground_state": {"method": "r²SCAN+rVV10", "program": "our DFT code", "energy_above_hull_meV_per_atom": 23, "magnetic_order": "none"}, "notes_on_the_results": {"notes": ["VASP then ran HSE06 on three of the defect's structures and on the perfect cell, with the atoms held. Those are the states that were stable in r²SCAN or might become so, and the hybrid hasn't tested any other charge. The valence-band top is the perfect cell's highest level, moved by r²SCAN's step from its k-point to the true top, and the gap of 1.4 eV is HSE06's by our DFT code. These values leave out spin–orbit coupling, which narrows the ground state's gap by 0.15 eV.", "As the Fermi level rises through the gap, the defect's charge goes from +1 to 0. (+1/0) is shallow: no deeper state of its electron was found, and a hydrogen-like model with a calculated band mass of 0.14 free-electron masses binds it by roughly 0.022 eV. No negative state was found to be stable in the gap (though the crossing (+1/−1) lies only 0.01 eV inside the conduction band).", "Counting from the valence-band top, the study from r²SCAN+rVV10's energies, in the same gap, has (+1/−1) at 1.19 eV.", "At a charge of +1, it has 1 S at 1.34 Å, and one Cd atom has moved 0.9 Å away from it.", "The remaining notes are on the crystal's structure and ground state.", "Learned potentials relaxed some other structures of this formula and put them higher, and DFT didn't calculate them, so one may still be lower."]}, "run_times": {"this_property": ["Our DFT code, r²SCAN single point, 2 runs (10 atoms): 16 s (49 k-points) and 19 s (144 k-points) on 4 vCPUs.", "Our DFT code, r²SCAN single point with band energies, 2 runs (10 atoms, 100 k-points): 25 s (bands at 16 k-points) and 37 s (bands at 75 k-points) on 4 vCPUs (AMD EPYC).", "Our DFT code, HSE06 single point with band energies (10 atoms, 81 k-points, bands at 1 k-point): 1.8 min on 16 vCPUs (Intel Xeon).", "Our DFT code, r²SCAN single point with band energies (10 atoms, 81 k-points, bands at 4 k-points): 7 s on 4 vCPUs (AMD EPYC 9R45).", "Our DFT code, r²SCAN DFPT Γ-point phonons, permittivity and Born charges with their ground state (10 atoms, 100 k-points, 675-point k-mesh for the density and further k-points of its own for the field's response): 9 s on one H100 GPU.", "pydefect, finite-size charge corrections, 15 runs: 2 to 3 s each on 4 vCPUs (AMD EPYC), summing to 33 s.", "Its runs, timed or not, include those on the perfect crystal, and the semilocal search for the defect's structures."]}}